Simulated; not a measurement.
{"formula": "Cd2As2O7", "space_group": "C2/m", "property": "spin–orbit splittings at the band edges", "method": {"name": "r²SCAN with spin–orbit coupling", "program": "dft", "known_error": "In our tests on 11 semiconductors with no atom heavier than tellurium, r²SCAN's split-off energies were typically 5% under the measured ones (in Carrier and Wei, arXiv:cond-mat/0403409), while its gaps are usually too narrow, and its spin splittings have had only one test against measurement (Sakano et al., arXiv:1205.3005)."}, "notes": ["The bands, and so the gap, were made self-consistent with spin–orbit coupling, with no atom moved.", "The crystal has an inversion, which with time reversal keeps every level twofold, so no band's spins are split.", "Coordinates of k are in the reciprocal axes of the conventional cell.", "The remaining notes are on the crystal's structure and ground state.", "A real form can lie above another if it is made at high pressure or temperature. DFT can also misrank two forms, as r²SCAN puts rutile above anatase, and hcp Co above bcc.", "The gap in r²SCAN is typically 20 to 30% too narrow, by our tests."], "caution": "The crystal's structure or ground state is in some doubt; see the notes after the results.", "values": {"r²SCAN_gap_without_the_coupling_eV": 2.54, "r²SCAN_gap_with_the_coupling_eV": 2.54, "valence_top_at": "zone-boundary point k = (0, 0, 0.5)", "conduction_bottom_at": "Γ", "valence_spin_splitting_meV": 0, "valence_spin_splitting_coefficient_α_eV_Å": 0, "conduction_spin_splitting_meV": 0, "conduction_spin_splitting_coefficient_α_eV_Å": 0}, "structure": {"cell": {"a": 7, "b": 9.067, "c": 4.871, "beta": 101.73}, "sites": [["Cd", "4g", 0, 0.3039, 0], ["As", "4i", 0.227, 0, 0.41], ["O", "2c", 0, 0, 0.5], ["O", "4i", 0.3853, 0, 0.7168], ["O", "8j", 0.2355, 0.1544, 0.2236]], "relaxed_in": "r²SCAN", "starting_structure": "a measured one from the Crystallography Open Database"}, "ground_state": {"method": "r²SCAN", "program": "dft", "energy_above_hull_meV_per_atom": 7, "magnetic_order": "none"}, "notes_on_the_results": {"notes": ["Without the coupling, neither edge is a threefold level that lies clear of the other bands, so no split-off energy is given.", "The remaining notes are on the crystal's structure and ground state.", "The crystal lies 7 meV per atom above another structure of this formula, one built by analogy with a form of Cd₂V₂O₇, in space group P-1."]}, "run_times": {"this_property": ["r²SCAN+SOC single point with band energies (11 atoms, 60 k-points, with a search for the band edges over many further k-points): 10 s on 16 vCPUs (AMD EPYC)."]}}